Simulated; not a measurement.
{"formula": "ZnS", "space_group": "P3m1", "property": "effective masses", "method": {"name": "r²SCAN without spin–orbit coupling or phonons, as the bare bands' conductivity masses, averaged over each edge's carriers at 300 K", "program": "The DFT code and BoltzTraP2 26.3.1", "known_error": "In our tests against HSE06 with spin–orbit coupling, r²SCAN's mean masses were 8% off for the electrons of 12 semiconductors and 13% off for the holes of nine, which were mostly too light."}, "notes": ["A carrier's mass is the harmonic mean over directions.", "The distance to the next band is the least at one k-point, among the states within 0.1 eV of the edge.", "Spin–orbit coupling splits a degenerate valence top, and can make the holes' density-of-states mass lighter.", "The remaining notes are on the crystal's structure and ground state.", "The gap in r²SCAN is typically 20 to 30% too narrow, by our tests."], "caution": "Some of these results are doubtful; see the notes after them.", "structure": {"cell": {"a": 3.811, "c": 68.496}, "sites": [["Zn", "1a", 0, 0, 0], ["Zn", "1a", 0, 0, 0.091], ["Zn", "1a", 0, 0, 0.2273], ["Zn", "1a", 0, 0, 0.3637], ["Zn", "1a", 0, 0, 0.4547], ["Zn", "1a", 0, 0, 0.591], ["Zn", "1a", 0, 0, 0.7273], ["Zn", "1a", 0, 0, 0.8637], ["Zn", "1b", "1/3", "2/3", 0.0455], ["Zn", "1b", "1/3", "2/3", 0.1818], ["Zn", "1b", "1/3", "2/3", 0.2728], ["Zn", "1b", "1/3", "2/3", 0.4092], ["Zn", "1b", "1/3", "2/3", 0.5455], ["Zn", "1b", "1/3", "2/3", 0.6818], ["Zn", "1b", "1/3", "2/3", 0.7728], ["Zn", "1b", "1/3", "2/3", 0.9091], ["Zn", "1c", "2/3", "1/3", 0.1364], ["Zn", "1c", "2/3", "1/3", 0.3183], ["Zn", "1c", "2/3", "1/3", 0.5001], ["Zn", "1c", "2/3", "1/3", 0.6364], ["Zn", "1c", "2/3", "1/3", 0.8183], ["Zn", "1c", "2/3", "1/3", 0.9546], ["S", "1a", 0, 0, 0.0341], ["S", "1a", 0, 0, 0.1251], ["S", "1a", 0, 0, 0.2615], ["S", "1a", 0, 0, 0.3978], ["S", "1a", 0, 0, 0.4887], ["S", "1a", 0, 0, 0.625], ["S", "1a", 0, 0, 0.7615], ["S", "1a", 0, 0, 0.8978], ["S", "1b", "1/3", "2/3", 0.0796], ["S", "1b", "1/3", "2/3", 0.2159], ["S", "1b", "1/3", "2/3", 0.3069], ["S", "1b", "1/3", "2/3", 0.4433], ["S", "1b", "1/3", "2/3", 0.5796], ["S", "1b", "1/3", "2/3", 0.7159], ["S", "1b", "1/3", "2/3", 0.8069], ["S", "1b", "1/3", "2/3", 0.9432], ["S", "1c", "2/3", "1/3", 0.1705], ["S", "1c", "2/3", "1/3", 0.3523], ["S", "1c", "2/3", "1/3", 0.5342], ["S", "1c", "2/3", "1/3", 0.6705], ["S", "1c", "2/3", "1/3", 0.8524], ["S", "1c", "2/3", "1/3", 0.9886]], "relaxed_in": "r²SCAN", "starting_structure": "a calculated one from the Materials Project"}, "values": {"electron_mass_mₑ": 0.21, "electron_masses_by_direction_mₑ": {"in the ab plane": 0.21, "along c": 0.23}, "electron_density_of_states_mass_mₑ": 0.2, "effective_density_of_conduction_states_at_300_K_per_cm3": 2.3e+18, "conduction_bottom_at": "Γ", "distance_to_the_next_conduction_band_eV": 0.01, "hole_mass_mₑ": 1.4, "hole_masses_by_direction_mₑ": {"in the ab plane": 1.1, "along c": 2.4}, "hole_density_of_states_mass_mₑ": 1.9, "effective_density_of_valence_states_at_300_K_per_cm3": 6.8e+19, "valence_top_at": "Γ", "distance_to_the_next_valence_band_eV": 0.0}, "measured": ["Measured on ZnS (F-43m): electron mass 0.2 m_e (infrared cyclotron resonance in pulsed fields).", "Measured on ZnS (wurtzite, P63mc): electron mass 0.28 m_e (in the basal plane).", "Measured on ZnS (wurtzite, P63mc): electron mass 0.28 m_e (along c).", "Measured on ZnS (phase not stated): electron mass 0.28 m_e (at Γ).", "Measured on ZnS (phase not stated): electron mass 0.27 m_e.", "Measured on ZnS (phase not stated): hole mass 0.57 m_e (weighted average).", "Measured on ZnS (α, P63mc): hole mass 0.5 m_e (in the basal plane).", "Measured on ZnS (phase not stated): hole mass 1.4 m_e (along c).", "Measured on ZnS (phase not stated): hole mass 0.58 m_e.", "Measured on ZnS (wurtzite, P63mc): hole mass 1.4 m_e (along c, top valence band (Γ9), approximate).", "Measured on ZnS (phase not stated): hole mass 0.59 m_e.", "Measured on ZnS (wurtzite, P63mc): hole mass 0.48 m_e (in the basal plane, A valence band)."], "ground_state": {"method": "r²SCAN", "program": "dft", "energy_above_hull_meV_per_atom": 0, "magnetic_order": "none"}, "notes_on_the_results": {"notes": ["Two bands meet at the valence top, to within 5 meV.", "A check of the slopes at some points suggests that the interpolation makes the holes about 11% too heavy."]}, "run_times": {"this_property": ["r²SCAN single point with band energies, 8 runs (44 atoms, 36 k-points): from 14 s (bands at 16 k-points) to 2.2 min (bands at 160 k-points) on 16 vCPUs (AMD EPYC), summing to 8.8 min.", "BoltzTraP2, band interpolation and Boltzmann transport (44 atoms, 32 bands, 118 irreducible k-points): 32 s on 4 vCPUs (AMD EPYC).", "Together these used 2.4 vCPU-hours."]}}